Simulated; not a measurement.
{"formula": "KSbSe2", "space_group": "P-1", "property": "the gap and the moments in HISS, a hybrid with two range separations", "method": {"name": "a middle-range hybrid, starting from the crystal as relaxed in r²SCAN+rVV10", "program": "dft", "run_in": "HISS", "in_general": "HISS has exact exchange only at middle range (Lucero et al., 2012). Spin–orbit coupling and zero-point motion are left out. Allowing for those, in our tests it usually beat HSE06 in main-group semiconductors above 1.5 eV (tetrahedral ones mostly within 0.3), copper and silver halides, and wide-gap ionic crystals, though there it stays too narrow. Narrower gaps were too wide, and transition-metal oxides' by up to 3 eV. The DFT code gives the levels and the moments, and our own scripts find the band edges among them.", "caveats": ["The authors of HISS fitted its three parameters partly to the band gaps of a small set of solids, and this crystal may have been among them."]}, "notes": ["The DFT code calculated the crystal as relaxed in r²SCAN+rVV10, with no atom moved, in HISS, which has exact exchange only at middle range, on PBE: at most 36%, where two electrons are 0.8 Å apart, and none where they meet or are far apart."], "structure": {"cell": {"a": 6.435, "b": 6.435, "c": 12.427, "alpha": 99.34, "beta": 99.13, "gamma": 103.32}, "sites": [["K", "2i", 0.063, 0.3236, 0.1538], ["K", "2i", 0.4125, 0.7244, 0.5868], ["Sb", "2i", 0.0772, 0.1989, 0.65], ["Sb", "2i", 0.4897, 0.7742, 0.087], ["Se", "2i", 0.0681, 0.216, 0.4066], ["Se", "2i", 0.1009, 0.2142, 0.8796], ["Se", "2i", 0.4757, 0.8155, 0.8628], ["Se", "2i", 0.493, 0.2524, 0.6753]], "relaxed_in": "r²SCAN+rVV10", "starting_structure": "a measured one from the Crystallography Open Database"}, "values": {"band_gap_by_HISS_in_eV": 2.31, "excess_of_the_least_direct_gap_over_the_band_gap_by_HISS_in_eV": 0.05}, "notes_on_the_results": {"notes": ["Band gap (HISS): 2.31 eV, indirect, from the zone-boundary point k = (0, 0.5, 0) to a point near k = (−0.49, 0.15, 0.32). The least direct gap is 2.35 eV, at a point near k = (−0.48, 0.46, 0.1). r²SCAN+rVV10's own gap is 1.64 eV, and its least direct gap is 1.72 eV. Here k is in the reciprocal axes of the conventional cell."]}, "run_times": {"this_calculation": ["HISS single point with band energies (16 atoms, 24 k-points, bands at 9 k-points): 10 min on 32 vCPUs (AMD EPYC)."]}}